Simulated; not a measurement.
{"formula": "Cs2NpBr8", "space_group": "C2/m", "property": "relaxed structure and formation energy", "method": {"name": "r²SCAN+rVV10", "program": "dft", "known_error": "On compounds of Pa to Cm in our tests, with or without rVV10, it missed over 50 measured formation enthalpies by 0.07 to 0.08 eV per atom and 147 volumes by 2.2% on average."}, "notes": ["A learned potential took the relaxation's first steps, and DFT finished it. No distortion of lower symmetry was looked for, except any that an order of spins or orbitals brings, so the crystal may be unstable against one.", "The values with spin–orbit coupling rest on a further run, with no atom moved and the spins started along c. All the others leave it out. With Pa to Cm we haven't tested the coupling's effect on the formation energy against measurement, and it can differ much between functionals and between programs.", "The hull is built from a list of measured and predicted phases of these elements, in the same method. Most of those were relaxed by a learned potential and then loosely by DFT, which in a few left the potential's cell as it was.", "In our tests the cohesive energies of Th to Cm missed by up to 1 eV per atom.", "A label such as Br1 counts that element's sites, in the structure's order.", "The formation energy is relative to bcc Cs, α-Np and solid Br₂.", "Our list of phases has no other structure of this formula, so none was compared.", "A partly filled 5f shell has several states in r²SCAN, and a calculation can end in one that is up to 0.1 eV per atom above the lowest, with another gap and another ranking of the magnetic orders.", "The moments on neptunium are the spins alone, without the orbital moment, which opposes the spin and is usually as large or larger. The real moments on neptunium, and their order, may be quite different, or they may vanish.", "Neptunium has no stable isotope, so this crystal is radioactive.", "r²SCAN+rVV10 can choose the wrong magnetic order, or give one to a crystal that really has none."], "caution": "Some of these results are doubtful; see the notes after them.", "values": {"formation_energy_eV_per_atom": -1.488, "energy_above_hull_meV_per_atom": 100, "cohesive_energy_eV_per_atom": 3.15, "band_gap_eV": 1.55, "gap_is_direct": false, "least_direct_gap_eV": 1.61, "density_g_per_cm3": 3.97, "volume_Å3_per_atom": 43.38, "magnetic_order": "ferromagnetic", "kind_of_order_is_decided_in_this_method": false, "net_moment_μB_per_formula_unit": 3.0, "formation_energy_with_spin_orbit_eV_per_atom": -1.484, "band_gap_with_spin_orbit_eV": 1.53, "dimensions_of_bonding": 2, "is_polar": false, "nearest_neighbours_Å": {"Br–Br": 2.4, "Np–Br": 2.76, "Cs–Br": 3.48}, "neighbours": {"Cs": "7 Br at 3.48 to 3.72 Å", "Np": "6 Br (4 at 2.76 and 2 at 2.80 Å) [NpBr₆ octahedron, angles 86 to 94°]", "Br1": "1 Np at 2.80 Å, 1 Br at 2.95 Å and 1 Cs at 3.56 Å", "Br2": "2 Br at 2.40 and 2.95 Å (180° apart) and 2 Cs at 3.48 and 3.61 Å", "Br3": "1 Np at 2.76 Å and 2 Cs at 3.70 and 3.72 Å"}, "lowest_mixture_of_other_formulas": [{"formula": "Cs2NpBr6", "space_group": "Fm-3m", "share_of_atoms": 0.818, "formation_energy_eV_per_atom": -1.94, "structure_is_from": "the Materials Project"}, {"formula": "Br2", "share_of_atoms": 0.182}], "energy_above_that_mixture_meV_per_atom": 100}, "structure": {"cell": {"a": 11.626, "b": 10.958, "c": 8.645, "beta": 119.93}, "sites": [["Cs", "4i", 0.2137, 0, 0.614], ["Np", "2a", 0, 0, 0], ["Br", "4i", 0.2718, 0, 0.247], ["Br", "4i", 0.4342, 0, 0.0719], ["Br", "8j", 0.0284, 0.1725, 0.788]], "relaxed_in": "r²SCAN+rVV10", "before_relaxation": {"source": "a calculated one from the Alexandria database", "space_group": "C2/m", "cell": {"a": 12.253, "b": 12.079, "c": 8.55, "beta": 116.98}, "sites": [["Cs", "4i", 0.2157, 0, 0.6172], ["Np", "2a", 0, 0, 0], ["Br", "4i", 0.2542, 0, 0.218], ["Br", "4i", 0.4327, 0, 0.0703], ["Br", "8j", 0.02, 0.1581, 0.7791]]}}, "notes_on_the_results": {"notes": ["Another state ties with parallel spins, which are shown by convention.", "The strongest bonds, judged by their lengths, form layers, and the shortest contact between those is Br–Br at 3.74 Å.", "The magnetic order is undecided, since the lowest states are too close to rank with confidence. The spins lie 8.0 Å or more apart and hardly couple, so they would be paramagnetic at all but the lowest temperatures.", "The band gap is indirect, from the zone-boundary point k = (0.5, 0.5, −0.5) to the zone-boundary point k = (0, 0, 0.5). Both edges of the gap belong to the majority spin. The least direct gap within one spin lies at the zone-boundary point k = (0.5, 0.5, −0.5). r²SCAN puts the filled 5f levels of neptunium too high and the empty ones too low, so the real gap may be much wider than r²SCAN's, as it was by 1.5 to 2 eV in our tests of three dioxides. Here k is in the reciprocal axes of the conventional cell."]}, "run_times": {"relaxation_and_ground_state": ["The learned potential PET-OMat, first guess at the structure, which DFT may not use (11 atoms): 9 s on 4 vCPUs (AMD EPYC).", "r²SCAN+rVV10 single point, 7 runs (11 atoms): from 42 s (18 k-points, light settings) to 3.1 min (18 k-points, spin-polarised) on 4 vCPUs (Intel Xeon), summing to 7.6 min.", "r²SCAN+rVV10 single point, 11 runs (spin-polarised, light settings): from 19 s (22 atoms, 9 k-points) to 1.7 min (22 atoms, 18 k-points) on 16 vCPUs, summing to 8.6 min.", "r²SCAN+rVV10 relaxation, 5 runs (spin-polarised): from 1.8 min (11 atoms, 80 k-points, 2 steps) to 3.8 min (11 atoms, 18 k-points, 17 steps) on 16 vCPUs, summing to 14 min.", "r²SCAN+rVV10 single point with band energies, 4 runs (11 atoms, spin-polarised): from 27 s (18 k-points, bands at 16 k-points) to 2.2 min (100 k-points, bands at 56 k-points) on 16 vCPUs, summing to 5.6 min.", "r²SCAN+rVV10+SOC single point with band energies (11 atoms, 18 k-points, bands at 16 k-points): 3.1 min on 16 vCPUs (Intel Xeon).", "Together these used 8.9 vCPU-hours."]}}